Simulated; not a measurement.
{"series": "A radical breaks one of a surface atom's bonds (the etchant: H; the surface: diamond(100)-(2×1), with one F on each dimer atom; the site: 1; the atom's end groups: F; the atom's bonds to the solid: 3; the atom that the radical attacks: the reacting one; the kind of bond: one to the solid)", "what_changes": "the bond", "about": "These values are gathered from the members' own records, and the series may have further members that aren't given here. A pair of members is compared in the methods that have both. The methods disagree on it if two put it in opposite orders, each by more than any stated margin, and it's otherwise too close to tell if one is within that margin. Signs are counted likewise. A percentage is null where the mean size is within the margin. Agreement between methods doesn't show that they're right.", "quantities": [{"quantity": "the adsorption energy, in eV", "methods_and_checks": [{"for": ["to *C (a back bond)"], "about": "Plane-wave PAW DFT on slabs in the DFT code, with no zero-point terms. A learned potential proposed the structures, r²SCAN+rVV10 converged them, and any other method is a single point on those. For five abstractions of H from silanes and germane by H or Br atoms in the gas, whose measured activation energies are 0.03 to 0.22 eV, r²SCAN+rVV10 and HSE06-D3(BJ) gave no barrier, and CCSD(T) on r²SCAN+rVV10's paths was 67% too low, so all missed our mark. The highest step of one atom's removal didn't predict the measured activation energies of eight whole etches of Si and SiO₂, and missed our mark. Three of those, all by halogens or their atoms, had a stage for which no path to a stable product was found, and the other five were off by 0.8 eV on average (about 80%). RPBE has no dispersion term, so can put a state that dispersion binds, as it does a large adsorbed molecule, far too high. The methods' agreement is therefore also counted without it."}, {"for": ["to *CF (a dimer bond)"], "about": "Plane-wave PAW DFT on slabs in the DFT code, with no zero-point terms. A learned potential proposed the structures, r²SCAN+rVV10 converged them, and any other method is a single point on those. For five abstractions of H from silanes and germane by H or Br atoms in the gas, whose measured activation energies are 0.03 to 0.22 eV, r²SCAN+rVV10 and HSE06-D3(BJ) gave no barrier, and CCSD(T) on r²SCAN+rVV10's paths was 67% too low, so all missed our mark. The highest step of one atom's removal didn't predict the measured activation energies of eight whole etches of Si and SiO₂, and missed our mark. Three of those, all by halogens or their atoms, had a stage for which no path to a stable product was found, and the other five were off by 0.8 eV on average (about 80%). RPBE has no dispersion term, so can put a state that dispersion binds, as it does a large adsorbed molecule, far too high. The methods' agreement is therefore also counted without it. A value “on a cluster” is a hybrid's on the slab, corrected to the named method on a cluster that is cut from it, and so isn't independent of that hybrid's."}], "members": [{"member": "to *C (a back bond)", "note": "Its own record lists a doubt. A search for the etchant's first reaction there has a record of its own.", "r²SCAN+rVV10": -0.04, "HSE06-D3(BJ)": -0.02, "rev-vdW-DF2": -0.04, "RPBE": 0.03, "ωB97M-V": 0.01}, {"member": "to *CF (a dimer bond)", "note": "Its own record lists a doubt.", "r²SCAN+rVV10": -0.04, "CCSD(T) on a cluster": -0.01, "HSE06-D3(BJ)": -0.02, "rev-vdW-DF2": -0.04, "RPBE": 0.03, "ωB97M-V": 0.01}], "agreement": {"margin": 0.03, "all methods but RPBE and CCSD(T) on a cluster": {"on_each_member's_sign": {"agree": 0, "disagree": 0, "too_close_to_tell": 2}, "on_each_pair's_order": {"agree": 0, "disagree": 0, "too_close_to_tell": 1}}, "all methods": {"on_each_member's_sign": {"agree": 0, "disagree": 0, "too_close_to_tell": 2}, "on_each_pair's_order": {"agree": 0, "disagree": 0, "too_close_to_tell": 1}}, "HSE06-D3(BJ) against r²SCAN+rVV10": {"on_each_member's_sign": {"agree": 0, "disagree": 0, "too_close_to_tell": 2}, "on_each_pair's_order": {"agree": 0, "disagree": 0, "too_close_to_tell": 1}, "mean_difference": 0.02, "mean_absolute_difference_as_percent_of_the_mean_size": 50.0, "mean_absolute_difference_in_changes_between_members_as_percent_of_their_mean_size": null}, "rev-vdW-DF2 against r²SCAN+rVV10": {"on_each_member's_sign": {"agree": 2, "disagree": 0}, "on_each_pair's_order": {"agree": 0, "disagree": 0, "too_close_to_tell": 1}, "mean_difference": 0.0, "mean_absolute_difference_as_percent_of_the_mean_size": 0.0, "mean_absolute_difference_in_changes_between_members_as_percent_of_their_mean_size": null}, "ωB97M-V against r²SCAN+rVV10": {"on_each_member's_sign": {"agree": 0, "disagree": 0, "too_close_to_tell": 2}, "on_each_pair's_order": {"agree": 0, "disagree": 0, "too_close_to_tell": 1}, "mean_difference": 0.05, "mean_absolute_difference_as_percent_of_the_mean_size": 125.0, "mean_absolute_difference_in_changes_between_members_as_percent_of_their_mean_size": null}, "RPBE against r²SCAN+rVV10": {"on_each_member's_sign": {"agree": 0, "disagree": 0, "too_close_to_tell": 2}, "on_each_pair's_order": {"agree": 0, "disagree": 0, "too_close_to_tell": 1}, "mean_difference": 0.07, "mean_absolute_difference_as_percent_of_the_mean_size": 175.0, "mean_absolute_difference_in_changes_between_members_as_percent_of_their_mean_size": null}}}, {"quantity": "the reaction energy, in eV", "methods_and_checks": [{"for": ["to *C (a back bond)"], "about": "Plane-wave PAW DFT on slabs in the DFT code, with no zero-point terms. A learned potential proposed the structures, r²SCAN+rVV10 converged them, and any other method is a single point on those. For five abstractions of H from silanes and germane by H or Br atoms in the gas, whose measured activation energies are 0.03 to 0.22 eV, r²SCAN+rVV10 and HSE06-D3(BJ) gave no barrier, and CCSD(T) on r²SCAN+rVV10's paths was 67% too low, so all missed our mark. The highest step of one atom's removal didn't predict the measured activation energies of eight whole etches of Si and SiO₂, and missed our mark. Three of those, all by halogens or their atoms, had a stage for which no path to a stable product was found, and the other five were off by 0.8 eV on average (about 80%). RPBE has no dispersion term, so can put a state that dispersion binds, as it does a large adsorbed molecule, far too high. The methods' agreement is therefore also counted without it."}, {"for": ["to *CF (a dimer bond)"], "about": "Plane-wave PAW DFT on slabs in the DFT code, with no zero-point terms. A learned potential proposed the structures, r²SCAN+rVV10 converged them, and any other method is a single point on those. For five abstractions of H from silanes and germane by H or Br atoms in the gas, whose measured activation energies are 0.03 to 0.22 eV, r²SCAN+rVV10 and HSE06-D3(BJ) gave no barrier, and CCSD(T) on r²SCAN+rVV10's paths was 67% too low, so all missed our mark. The highest step of one atom's removal didn't predict the measured activation energies of eight whole etches of Si and SiO₂, and missed our mark. Three of those, all by halogens or their atoms, had a stage for which no path to a stable product was found, and the other five were off by 0.8 eV on average (about 80%). RPBE has no dispersion term, so can put a state that dispersion binds, as it does a large adsorbed molecule, far too high. The methods' agreement is therefore also counted without it. A value “on a cluster” is a hybrid's on the slab, corrected to the named method on a cluster that is cut from it, and so isn't independent of that hybrid's."}], "members": [{"member": "to *C (a back bond)", "note": "Its own record lists a doubt. A search for the etchant's first reaction there has a record of its own. It's to the lowest product found. The first search's product gives +1.19 eV in r²SCAN+rVV10.", "r²SCAN+rVV10": 0.97, "HSE06-D3(BJ)": 1.25, "rev-vdW-DF2": 1.06, "RPBE": 1.39, "ωB97M-V": 1.26}, {"member": "to *CF (a dimer bond)", "note": "Its own record lists a doubt.", "r²SCAN+rVV10": -0.24, "CCSD(T) on a cluster": 0.02, "HSE06-D3(BJ)": 0.0, "rev-vdW-DF2": -0.11, "RPBE": 0.3, "ωB97M-V": -0.01}], "agreement": {"margin": 0.03, "all methods but RPBE and CCSD(T) on a cluster": {"on_each_member's_sign": {"agree": 1, "disagree": 0, "too_close_to_tell": 1}, "on_each_pair's_order": {"agree": 1, "disagree": 0}}, "all methods": {"on_each_member's_sign": {"agree": 1, "disagree": 1}, "on_each_pair's_order": {"agree": 1, "disagree": 0}}, "HSE06-D3(BJ) against r²SCAN+rVV10": {"on_each_member's_sign": {"agree": 1, "disagree": 0, "too_close_to_tell": 1}, "on_each_pair's_order": {"agree": 1, "disagree": 0}, "mean_difference": 0.26, "mean_absolute_difference_as_percent_of_the_mean_size": 43.0, "mean_absolute_difference_in_changes_between_members_as_percent_of_their_mean_size": 3.3}, "rev-vdW-DF2 against r²SCAN+rVV10": {"on_each_member's_sign": {"agree": 2, "disagree": 0}, "on_each_pair's_order": {"agree": 1, "disagree": 0}, "mean_difference": 0.11, "mean_absolute_difference_as_percent_of_the_mean_size": 18.2, "mean_absolute_difference_in_changes_between_members_as_percent_of_their_mean_size": 3.3}, "ωB97M-V against r²SCAN+rVV10": {"on_each_member's_sign": {"agree": 1, "disagree": 0, "too_close_to_tell": 1}, "on_each_pair's_order": {"agree": 1, "disagree": 0}, "mean_difference": 0.26, "mean_absolute_difference_as_percent_of_the_mean_size": 43.0, "mean_absolute_difference_in_changes_between_members_as_percent_of_their_mean_size": 5.0}, "RPBE against r²SCAN+rVV10": {"on_each_member's_sign": {"agree": 1, "disagree": 1}, "on_each_pair's_order": {"agree": 1, "disagree": 0}, "mean_difference": 0.48, "mean_absolute_difference_as_percent_of_the_mean_size": 79.3, "mean_absolute_difference_in_changes_between_members_as_percent_of_their_mean_size": 9.9}}}]}